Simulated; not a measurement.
{"material": "amorphous GeO₂", "defect": "P in place of O", "method": "These results are calculated by density functional theory, in the hybrid HSE06 unless a key names another functional. The film is modelled by 6 periodic cells, with no surface, which were chosen from 11 for a low energy and a wide gap. First the learned potential PET-MAD-S 1.6 quenched them from the melt at about 60 K/ps, with springs to keep hot anions from pairing. r²SCAN then aged each by keeping whichever of over 100 local disturbances lowered it, and r²SCAN+rVV10 relaxed it to zero stress. Plain r²SCAN then relaxed its atoms once more. Each site is a random O atom of a cell. The film only relaxes about the defect, and isn't melted or annealed with it, so an impurity that was there during growth may be bonded otherwise. Our plane-wave PAW DFT code relaxed each charge at fixed volume and spin, first in r²SCAN (500 eV) from distorted starts and from the neighbouring charges' structures, and then in HSE06 (450 eV) from the best of those, at the k-point (¼, ¼, ¼), with Γ too for the band edges. Spin–orbit coupling and zero-point motion are left out. Charged cells have Kumagai and Oba's correction, and vertical levels that of Gake et al., both in our own code, with the film's dielectric constants from perturbation theory in r²SCAN, at Γ in one to three of its cells.", "known_error": "In our tests, mostly on vacancies, H and main-group guests in oxides and nitrides, a site's thermodynamic level in HSE06 moved by 0.05 eV in VASP at the same structures (root mean square), by 0.2 in a cell four times as large, and by 0.2 with 60% more starts, which moved a mean of six sites by 0.1. Most hardly moved, and a few by 1 eV or more. Those starts moved HSE06's vertical levels by 0.4 eV, and formation energies in both HSE06 and r²SCAN by 0.2, apart from two sites in Si₃N₄. Where we compared them, HSE06's gaps of such cells lay from about 1.5 eV under measured ones (SiO₂ and AlN) to about 1 over (Nb₂O₅), so whether a level near an edge is in a real film's gap isn't settled.", "check_against_measurements": "In HSE06, eleven vertical levels in amorphous oxides were 0.9 eV from measured absorption, photoemission and detrapping energies (root mean square), which misses our bar of 0.6, though an absorption also has the attraction that these leave out. The error in a change was 1.2 eV, against 2.1 for predicting none. HSE06's thermodynamic levels in two silicate glasses failed against redox potentials in melts: under 80% of pairs were in order, and changes were worse than predicting none. A melt compensates each charge and these cells don't, and the errors follow the defect's charge, by about 1 eV for each unit.", "definitions": "A level is the Fermi level at which two relaxed charges are equal in energy, whatever barrier lies between them. A vertical level keeps the atoms of its first charge, and has no attraction between electron and hole. Each method's edges are its own highest filled and lowest empty levels of the same cell with nothing added. They can be tail states, and they and the film's own traps can lie on the miscoordinated atoms that a fast quench leaves. U is the level at which a charge gains an electron less that at which it loses one. It is given only at sites where every carrier is on or beside the defect, so its mean needn't be the difference of the mean levels. A carrier counts as spread if under about half of it lies in a sphere of 15 atoms' volume. So small a cell can't hold a shallow, hydrogen-like state. A state with no unpaired electron is spin-restricted. Each method has its own state of each charge, which is the lowest that it found, except that one with a spread carrier has to be 0.7 eV lower to count, and one with a carrier trapped elsewhere 0.5 eV. Charges that weren't tried can be lower, as the film itself can trap further carriers. A bond is any contact within 0.45 Å of the covalent radii's sum that no third atom bridges at over 80°. Formation energies have the Fermi level at the method's own valence edge, and exchange atoms with black P and O₂ molecules. They leave out what the glass itself gained, where undoing the defect shows a gain.", "charges_tried": ["+1", "0", "−1"], "sites": 6, "levels": [{"charges": "+1/0", "above_valence_edge_in_hse06_ev": {"mean": 3.43, "standard_deviation": 0.43, "sites": 6}, "below_conduction_edge_in_hse06_ev": {"mean": 1.8, "standard_deviation": 0.45, "sites": 6}, "above_valence_edge_by_site_in_hse06_ev": [2.95, 4.0, 3.69, 3.12, 3.73, 3.08], "above_valence_edge_where_all_carriers_are_on_or_beside_the_defect_in_hse06_ev": {"mean": 3.31, "standard_deviation": 0.37, "sites": 5}, "above_valence_edge_in_r2scan_ev": {"mean": 2.44, "standard_deviation": 0.41, "sites": 6}, "notes_on_hse06": ["At 1 of the 6 sites a carrier lies mainly on the film's atoms beyond the defect's first neighbours at charge 0, in a trap that the film has anyway or that the defect made."]}, {"charges": "0/−1", "above_valence_edge_in_hse06_ev": {"mean": 3.85, "standard_deviation": 0.5, "sites": 6}, "below_conduction_edge_in_hse06_ev": {"mean": 1.38, "standard_deviation": 0.47, "sites": 6}, "above_valence_edge_by_site_in_hse06_ev": [4.08, 4.37, 3.79, 3.59, 3.02, 4.25], "above_valence_edge_where_all_carriers_are_on_or_beside_the_defect_in_hse06_ev": {"mean": 3.75, "standard_deviation": 0.48, "sites": 5}, "above_valence_edge_in_r2scan_ev": {"mean": 2.95, "standard_deviation": 0.51, "sites": 6}, "notes_on_hse06": ["At 1 of the 6 sites a carrier lies mainly on the film's atoms beyond the defect's first neighbours at charge 0, in a trap that the film has anyway or that the defect made."]}, {"charges": "+1/−1", "above_valence_edge_in_hse06_ev": {"mean": 3.64, "standard_deviation": 0.31, "sites": 6}, "below_conduction_edge_in_hse06_ev": {"mean": 1.59, "standard_deviation": 0.3, "sites": 6}, "above_valence_edge_by_site_in_hse06_ev": [3.51, 4.18, 3.74, 3.36, 3.37, 3.66], "above_valence_edge_in_r2scan_ev": {"mean": 2.7, "standard_deviation": 0.29, "sites": 6}}], "vertical_levels": [{"from_charge": "+1", "to_charge": "0", "above_valence_edge_in_hse06_ev": {"mean": 5.12, "standard_deviation": 0.13, "sites": 2}, "below_conduction_edge_in_hse06_ev": {"mean": 0.16, "standard_deviation": 0.31, "sites": 2}, "above_valence_edge_by_site_in_hse06_ev": [5.03, null, null, null, null, 5.22], "notes_on_hse06": ["At 4 of the 6 sites there is no value, as a carrier lay away from the defect, the orbital nearest the gap wasn't the defect's, the changed state wasn't found on it, or a calculation failed. The mean leaves such sites out.", "At 1 of the 6 sites it lies within the conduction band."]}, {"from_charge": "0", "to_charge": "+1", "above_valence_edge_in_hse06_ev": {"mean": 1.08, "standard_deviation": 0.46, "sites": 5}, "below_conduction_edge_in_hse06_ev": {"mean": 4.13, "standard_deviation": 0.54, "sites": 5}, "above_valence_edge_by_site_in_hse06_ev": [0.45, null, 1.14, 0.97, 1.73, 1.1], "notes_on_hse06": ["At 1 of the 6 sites there is no value, as a carrier lay away from the defect, the orbital nearest the gap wasn't the defect's, the changed state wasn't found on it, or a calculation failed. The mean leaves such sites out."]}, {"from_charge": "0", "to_charge": "−1", "above_valence_edge_in_hse06_ev": {"mean": 5.24, "standard_deviation": 0.26, "sites": 5}, "below_conduction_edge_in_hse06_ev": {"mean": -0.03, "standard_deviation": 0.32, "sites": 5}, "above_valence_edge_by_site_in_hse06_ev": [4.99, null, 5.19, 5.14, 5.67, 5.23], "notes_on_hse06": ["At 1 of the 6 sites there is no value, as a carrier lay away from the defect, the orbital nearest the gap wasn't the defect's, the changed state wasn't found on it, or a calculation failed. The mean leaves such sites out.", "At 3 of the 6 sites it lies within the conduction band."]}, {"from_charge": "−1", "to_charge": "0", "above_valence_edge_in_hse06_ev": {"mean": 2.27, "standard_deviation": 0.77, "sites": 6}, "below_conduction_edge_in_hse06_ev": {"mean": 2.96, "standard_deviation": 0.72, "sites": 6}, "above_valence_edge_by_site_in_hse06_ev": [3.17, 2.23, 1.91, 1.64, 1.42, 3.23]}], "u_by_charge_in_hse06_ev": {"0": {"mean": 0.43, "standard_deviation": 0.78, "sites": 5}}, "states_in_hse06": [{"charge": "+1", "sites_by_where_its_carriers_lie": {"on or beside the defect": 6}, "sites_where_it_is_the_lowest_of_the_charges_tried_somewhere_in_the_gap": 6, "sites_by_unpaired_electrons": {"0": 6}, "sites_with_a_new_bond_between_anions": {"O–P": 6}, "bonds_of_the_added_P": {"Ge": {"mean_number": 2.0, "mean_length_angstrom": 2.33}, "O": {"mean_number": 1.2, "mean_length_angstrom": 1.69}}, "formation_energy_in_r2scan_ev": {"mean": 1.92, "standard_deviation": 0.39, "sites": 6}}, {"charge": "0", "sites_by_where_its_carriers_lie": {"on or beside the defect": 5, "some trapped elsewhere in the film": 1}, "sites_where_it_is_the_lowest_of_the_charges_tried_somewhere_in_the_gap": 5, "sites_by_unpaired_electrons": {"1": 6}, "sites_by_element_with_most_spin": {"P": 5, "Ge": 1}, "sites_with_a_new_bond_between_anions": {"O–P": 1}, "the_guests_spin_and_bonds_are_of": "the 5 of these sites with no carrier elsewhere", "spin_on_the_added_P_where_the_state_has_unpaired_electrons": {"mean": 0.78, "standard_deviation": 0.05, "sites": 5}, "bonds_of_the_added_P": {"Ge": {"mean_number": 2.0, "mean_length_angstrom": 2.27}}, "formation_energy_in_r2scan_ev": {"mean": 4.36, "standard_deviation": 0.54, "sites": 6}}, {"charge": "−1", "sites_where_it_is_the_lowest_of_the_charges_tried_somewhere_in_the_gap": 6, "sites_by_unpaired_electrons": {"0": 6}, "bonds_of_the_added_P": {"Ge": {"mean_number": 2.7, "mean_length_angstrom": 2.27}}, "formation_energy_in_r2scan_ev": {"mean": 7.31, "standard_deviation": 0.31, "sites": 6}}], "film": {"cells": 6, "atoms_in_a_cell": {"Ge": 36, "O": 72}, "atoms_of_all_its_cells_by_number_of_bonds_in_r2scan": {"Ge": {"4": 215, "5": 1}, "O": {"2": 431, "3": 1}}, "density_in_r2scan_rvv10_g_per_cm3": 3.62, "static_dielectric_constant_in_r2scan": 5.36, "electronic_dielectric_constant_in_r2scan": 2.6, "gap_in_hse06_ev": 5.22, "gap_in_r2scan_ev": 3.94, "cells_found_to_trap_one_hole_stably_with_nothing_added_in_hse06": "6 of 6", "level_of_that_hole_above_valence_edge_in_hse06_ev": {"mean": 0.5, "standard_deviation": 0.11, "sites": 6}, "cells_found_to_trap_one_electron_stably_with_nothing_added_in_hse06": "1 of 6"}, "run_times": ["a batch of r²SCAN relaxations in our DFT code, 90 runs (108 atoms): 17 to 1,063 s each on 16 vCPUs (AMD EPYC).", "a batch of r²SCAN single points in our DFT code, 6 runs (108 atoms): 11 to 20 s each on 16 vCPUs (AMD EPYC).", "a batch of HSE06 relaxations in our DFT code, 32 runs (2 to 108 atoms): 22 to 1,134 s each on 16 vCPUs (AMD EPYC).", "a batch of HSE06 single points in our DFT code, 12 runs (108 atoms): 38 to 857 s each on 16 vCPUs (AMD EPYC)."]}